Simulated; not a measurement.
{"material": "amorphous B₅₀Al₂₅Zn₂₅ oxide", "family": "silicate glasses and oxynitrides", "design": {"base": "B", "second": "Al", "second_percent": 25, "third": "Zn", "third_percent": 25, "fourth": null, "fourth_percent": 0, "nitrogen": 0}, "nominal_atomic_percent": {"Al": 10.53, "B": 21.05, "O": 57.89, "Zn": 10.53}, "method": "One cell of this glass, which learned potentials quenched from the melt and DFT then relaxed. One cell's values scatter about the glass's. Springs kept the hot anions from pairing. So fast a quench leaves more disorder than a real glass has, and the composition may really crystallise or unmix. VASP then calculated the cells in r²SCAN+rVV10 at one k-point, without spin. A cell counts as relaxed if no force is over 0.15 eV/Å. A learned potential proposes how the ions follow a strain or a field, and directions in which it slides are pinned. That can leave one cell's modulus a fifth too high. The moduli are Voigt's averages, an upper bound. Neighbours are counted within 1.32 times the cation's usual distance to its three nearest anions, and their means are over the cations. The mean bond length averages each kind of bond's median. The formation energy is from the elements' crystals and molecules, whose runs had their own cutoff and k-meshes, with no correction. The electrons' responses are plain r²SCAN's. The spectrum is of independent electrons on a finer mesh, with the empty bands raised by HSE06's shift. Tauc's line is fitted where α is 30,000 to 200,000 per cm, and no gap is given where it ends well below the cells' lowest transitions. The index is at 633 nm, from ε∞ in a finite field, with that spectrum's dispersion.", "check_against_measurements": {"summary": "Against measurements on dense films and bulk glasses of oxides and oxynitrides, this method's mean error, and its root-mean-square error in a change, were: density 1% low and 5% (45 cases); Young's modulus 18% low and 21% (29 cases); index 1% high and 3% (34 cases); dielectric constant κ 3% low and 37% (76 cases); Tauc gap 13% low and 23% (31 cases, and 1 with no value). Over amorphous materials of all sorts, they were 1% high and 2% for 50 bond lengths, and 1% high and 13% for 53 coordination numbers. No formation energy or thermal conductivity was compared.", "properties": {"density": {"bar": "met", "least_change_taken_as_resolved": "12%"}, "Young's modulus": {"bar": "missed, with an error in a change of 21% (23% among films), against a bar of 11% and 64% for predicting no change", "least_change_taken_as_resolved": "26%"}, "refractive index": {"bar": "missed, with an error in a change of 4.1% among films, against a bar of 3.5% and 19% for predicting no change", "least_change_taken_as_resolved": "7%"}, "dielectric constant κ": {"bar": "missed, with an error in a change of 37% (45% among films), against a bar of 15% and 90% for predicting no change", "least_change_taken_as_resolved": "57%"}, "Tauc gap": {"bar": "missed, with an error in a change of 23%, against a bar of 9% and 39% for predicting no change", "least_change_taken_as_resolved": "26%"}, "mean bond length": {"bar": "missed, with an error in a change of 2.7% among films, against a bar of 2% and 22% for predicting no change", "least_change_taken_as_resolved": "4%"}, "mean coordination number": {"bar": "missed, with an error in a change of 13% (15% among films), against a bar of 10% and 69% for predicting no change", "least_change_taken_as_resolved": "17%"}}}, "atoms_in_the_cell": {"Al": 11, "B": 21, "O": 59, "Zn": 11}, "density_g_per_cm3": 3.009, "youngs_modulus_gpa": 60.159, "mean_coordination": 3.628, "mean_bond_length_angstrom": 1.667, "formation_energy_ev_per_atom": -2.492, "static_dielectric_constant": 6.768, "refractive_index": 1.618, "tauc_gap_ev": 5.075, "bulk_modulus_gpa": 51.137, "shear_modulus_gpa": 23.068, "electronic_dielectric_constant": 2.577, "hse06_gap_between_levels_at_gamma_ev": 5.112, "failures": [], "structure_from_the_learned_potential": {"cubic_cell_side_angstrom": 10.72, "positions_angstrom": {"Al": [[10.256, 2.306, 2.118], [6.174, 4.866, 10.196], [7.0, 2.333, 8.65], [4.714, 2.069, 0.0], [4.753, 8.939, 5.269], [0.789, 7.308, 0.143], [10.268, 10.141, 0.237], [10.285, 6.749, 7.82], [2.72, 6.996, 6.75], [4.427, 6.107, 1.759], [0.641, 5.965, 4.916]], "B": [[8.08, 4.321, 1.492], [8.683, 5.729, 5.9], [7.425, 6.657, 1.308], [9.083, 0.125, 6.969], [6.067, 7.71, 3.21], [2.627, 1.449, 8.659], [1.138, 4.536, 0.549], [4.228, 3.478, 2.548], [0.346, 0.62, 8.445], [3.267, 8.191, 0.536], [0.912, 3.286, 4.355], [5.517, 10.702, 3.254], [8.007, 0.508, 2.74], [4.679, 10.24, 0.923], [2.678, 4.158, 6.034], [8.211, 10.546, 9.266], [7.939, 8.847, 2.282], [6.401, 5.738, 5.398], [5.185, 5.979, 7.638], [8.989, 4.25, 7.775], [4.954, 3.908, 4.619]], "O": [[2.214, 5.616, 5.716], [6.223, 1.916, 7.123], [6.692, 0.659, 3.012], [6.08, 4.709, 4.588], [7.705, 1.007, 9.551], [3.185, 8.477, 5.91], [1.187, 1.742, 8.616], [5.334, 0.486, 0.283], [0.467, 9.903, 4.462], [4.808, 2.919, 3.68], [4.642, 5.461, 0.153], [0.316, 8.762, 1.068], [6.093, 6.827, 2.124], [0.035, 0.926, 1.052], [8.912, 1.448, 3.037], [8.686, 9.658, 10.203], [8.574, 7.273, 7.888], [5.084, 7.669, 4.09], [10.424, 7.155, 9.557], [0.337, 6.991, 3.571], [3.836, 9.39, 0.221], [8.337, 10.166, 7.903], [4.753, 10.092, 2.299], [4.024, 2.754, 1.431], [0.928, 3.365, 1.226], [7.066, 8.65, 3.315], [4.138, 3.994, 5.717], [3.443, 7.53, 1.697], [8.4, 3.393, 8.596], [3.104, 1.691, 9.937], [3.896, 6.451, 7.948], [5.104, 10.567, 4.554], [3.297, 1.069, 7.608], [0.683, 5.746, 1.043], [9.942, 6.282, 5.948], [7.034, 3.941, 0.77], [0.491, 2.171, 3.673], [1.8, 4.529, 10.067], [8.576, 0.339, 5.742], [9.228, 3.674, 1.789], [7.184, 6.408, 10.653], [5.98, 9.231, 6.484], [3.874, 4.795, 2.722], [10.22, 4.859, 8.075], [0.333, 10.403, 9.375], [8.568, 10.054, 2.192], [1.886, 3.217, 5.284], [1.073, 7.564, 7.14], [8.189, 5.639, 2.001], [5.587, 6.303, 6.346], [5.988, 5.372, 8.48], [2.437, 7.59, 10.292], [0.245, 4.464, 4.099], [8.203, 7.881, 1.396], [8.381, 4.584, 6.569], [10.362, 0.601, 7.249], [5.639, 3.047, 9.58], [2.693, 3.928, 7.438], [7.66, 6.34, 5.212]], "Zn": [[1.328, 9.103, 5.861], [1.641, 1.788, 0.388], [10.089, 0.742, 4.526], [6.493, 0.374, 6.042], [4.412, 2.588, 7.19], [0.42, 8.763, 2.974], [7.307, 8.171, 7.016], [1.078, 3.804, 8.384], [3.215, 5.798, 9.67], [10.124, 5.529, 2.528], [8.504, 7.621, 9.832]]}}, "structure_relaxed_by_dft": {"cubic_cell_side_angstrom": 10.647, "positions_angstrom": {"Al": [[10.217, 2.271, 2.158], [6.138, 4.788, 10.002], [7.032, 2.292, 8.638], [4.682, 2.006, 10.63], [4.689, 8.886, 5.131], [0.856, 7.255, 0.126], [10.406, 10.126, 0.21], [10.192, 6.775, 7.782], [2.72, 7.088, 6.717], [4.379, 5.942, 1.586], [0.651, 6.093, 4.868]], "B": [[7.967, 4.049, 1.333], [8.671, 5.605, 5.804], [7.388, 6.44, 1.299], [8.931, 0.106, 6.968], [5.955, 7.539, 3.142], [2.597, 1.586, 8.615], [1.108, 4.521, 0.715], [4.049, 3.339, 2.589], [0.316, 0.737, 8.35], [3.341, 7.994, 0.316], [0.806, 3.412, 4.47], [5.512, 10.549, 3.052], [8.038, 0.38, 2.733], [4.744, 10.046, 0.706], [2.534, 4.347, 6.176], [8.259, 10.495, 9.31], [7.955, 8.622, 2.356], [6.443, 5.575, 5.264], [5.235, 5.987, 7.465], [8.821, 4.35, 7.856], [4.747, 3.823, 4.75]], "O": [[2.252, 5.757, 5.6], [6.387, 1.888, 7.052], [6.696, 0.545, 2.778], [5.927, 4.519, 4.587], [7.877, 1.088, 9.561], [3.127, 8.543, 5.824], [1.162, 1.843, 8.471], [5.352, 0.428, 0.098], [0.539, 9.993, 4.442], [4.422, 2.854, 3.833], [4.564, 5.321, 10.621], [0.498, 8.745, 1.024], [6.047, 6.615, 2.082], [0.241, 0.907, 1.152], [8.897, 1.352, 3.055], [8.742, 9.628, 10.26], [8.47, 7.263, 7.851], [4.94, 7.555, 3.987], [10.371, 7.194, 9.502], [0.234, 7.148, 3.578], [4.038, 9.123, 10.605], [8.257, 10.065, 7.951], [4.742, 9.938, 2.094], [3.911, 2.476, 1.516], [0.962, 3.415, 1.514], [6.968, 8.467, 3.282], [4.02, 4.011, 5.914], [3.443, 7.393, 1.523], [8.163, 3.612, 8.75], [3.04, 1.685, 9.914], [4.025, 6.593, 7.773], [5.095, 10.467, 4.357], [3.327, 1.373, 7.553], [0.628, 5.764, 1.101], [9.89, 6.224, 5.951], [6.786, 3.812, 0.728], [0.406, 2.275, 3.822], [1.739, 4.41, 10.158], [8.454, 0.181, 5.713], [9.052, 3.294, 1.401], [7.157, 6.279, 10.55], [5.877, 9.19, 6.381], [3.778, 4.666, 2.555], [10.047, 4.933, 8.153], [0.388, 10.4, 9.232], [8.65, 9.798, 2.369], [1.664, 3.391, 5.532], [1.044, 7.594, 7.093], [8.146, 5.355, 1.925], [5.786, 6.301, 6.22], [5.919, 5.223, 8.294], [2.456, 7.422, 10.04], [0.225, 4.595, 4.049], [8.23, 7.642, 1.468], [8.301, 4.54, 6.581], [10.14, 0.759, 7.228], [5.514, 2.936, 9.379], [2.45, 4.411, 7.603], [7.721, 6.042, 4.916]], "Zn": [[1.266, 9.117, 5.846], [1.926, 1.906, 0.792], [10.005, 0.811, 4.639], [6.399, 0.38, 5.909], [4.647, 2.713, 7.338], [0.437, 8.911, 2.921], [7.211, 8.189, 6.998], [0.882, 3.802, 8.499], [3.162, 5.533, 9.311], [9.957, 5.705, 2.556], [8.473, 7.587, 9.828]]}}, "run_times": ["melt and quench on the learned potential PET-MAD-S 1.6 (with VASP's single points, to correct its pressure), 6 runs (100 to 102 atoms): 5,306 to 8,327 s each on 4 vCPUs (AMD EPYC).", "r²SCAN+rVV10 relaxation in VASP, 6 runs (100 to 102 atoms): 410 to 2,675 s each on 16 vCPUs (AMD EPYC, Intel Xeon).", "r²SCAN response to a field in VASP, 4 runs (100 to 102 atoms): 869 to 1,534 s each on 16 vCPUs (AMD EPYC, Intel Xeon).", "r²SCAN+rVV10 force constants in VASP, 4 runs (100 to 102 atoms): 859 to 1,522 s each on 16 vCPUs (AMD EPYC, Intel Xeon).", "r²SCAN+rVV10 elastic constants in VASP, 6 runs (100 to 102 atoms): 1,603 to 2,456 s each on 16 vCPUs (AMD EPYC, Intel Xeon).", "HSE06 levels in VASP, 4 runs (100 to 102 atoms): 106 to 191 s each on 16 vCPUs (AMD EPYC, Intel Xeon).", "r²SCAN optical spectrum in VASP, 4 runs (100 to 102 atoms): 539 to 960 s each on 16 vCPUs (AMD EPYC, Intel Xeon)."]}